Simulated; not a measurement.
{"formula": "RaCo2N2", "space_group": "I4/mcm", "property": "altermagnetism and spin splitting", "method": {"name": "r²SCAN", "program": "dft", "known_error": "Its classing of a given order agreed with a second analysis for all 137 antiferromagnets in our tests, so it is as sure as the calculated order and structure."}, "notes": ["The values leave out spin–orbit coupling.", "The remaining notes are on the crystal's structure and ground state.", "One compound that might be among its lowest competing phases, RaCoN (structure by analogy, space group Pnma, with 60 atoms in its primitive cell), went uncalculated, so the energy above the hull may be too low.", "Nearly all the compounds of Ra from which the hull is built are copies of like elements' compounds, so a missing competing phase is likelier than usual.", "r²SCAN puts the magnetic metals Cr, Fe and Co too low in energy beside many of their compounds, so this crystal's energy above the hull may be too high."], "caution": "The crystal's structure or ground state is in some doubt; see the notes after the results.", "structure": {"cell": {"a": 6.069, "c": 9.389}, "sites": [["Ra", "4a", 0, 0, 0.25], ["Co", "8h", 0.1317, 0.6317, 0], ["N", "8h", 0.336, 0.836, 0]], "relaxed_in": "r²SCAN", "starting_structure": "a guess, made by putting other elements into another crystal's structure, with its cell estimated from like compounds, by learned potentials and a fit to DFT's volumes"}, "values": {"is_altermagnet": false, "largest_spin_moment_within_a_sphere_μB": 0.7}, "ground_state": {"method": "r²SCAN", "program": "dft", "energy_above_hull_meV_per_atom": 22, "magnetic_order": "antiferromagnetic"}, "notes_on_the_results": {"notes": ["In the calculated order, spins are opposed in all of the Co–Co pairs at 2.26 Å. The real crystal's pattern can be another.", "It isn't an altermagnet, since a translation takes one spin's atoms to the other's, which makes the two spins' bands the same at every k-point. None of the orders that were searched is one.", "The remaining notes are on the crystal's structure and ground state.", "DFT often gives a metal weak moments that the real one lacks, so this one's may not be real.", "In its magnetic order, a distortion strains the crystal by up to 0.5% and shifts atoms by up to 0.03 Å, which is averaged out in the structure that is given."]}}